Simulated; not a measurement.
{"formula": "BiInO2", "space_group": "P6_3/mmc", "property": "surface energy and work function", "of": {"face": "(1 0 -1 1)", "termination": "half a plane of In, with O at 0.69 Å beneath it as cut"}, "method": {"name": "r²SCAN on a slab", "program": "dft", "known_error": "In our r²SCAN tests, work functions were 0.2 eV too low on average and up to 0.7 (37 faces of 16 crystals), and five elements' mean surface energies within 21% of measurement; compounds' are untested."}, "notes": ["The surface stress is rough: in our test on one face of a metal, it went from 0.8 to 1.9 N/m with the mesh and the thickness.", "The cut leaves half of one plane on each side, and a face that ends in a whole plane can have very different values.", "The cut breaks 10.6 In–O (2.21 Å) and 8.5 Bi–Bi (3.35 Å) bonds per nm², for the two new faces together.", "The slab is bare and stoichiometric. A learned potential (PET-OMat) chose its cut and starting positions, from which r²SCAN relaxed it. A reconstruction may have been missed, and no other thickness was tried.", "The values leave out spin–orbit coupling."], "caution": "Some of these results are doubtful; see the notes after them.", "values": {"surface_energy_J_per_m2": 0.76, "work_function_eV": 4.51, "tensile_surface_stress_averaged_over_directions_N_per_m": 1.2, "outer_atoms_move_out_from_slab_middle_A": {"In": 0.0}}, "structure": {"cell": {"a": 3.347, "c": 13.818}, "sites": [["Bi", "2c", "1/3", "2/3", 0.25], ["In", "2a", 0, 0, 0], ["O", "4f", "1/3", "2/3", 0.0779]], "relaxed_in": "r²SCAN", "starting_structure": "a calculated one from the Alexandria database", "slab": {"atoms": 64, "thickness_A": 11.3, "surface_cell": {"a": 6.69, "b": 14.22, "gamma": 83.2}}}, "ground_state": {"method": "r²SCAN", "program": "dft", "energy_above_hull_meV_per_atom": 67, "magnetic_order": "none"}, "notes_on_the_results": {"notes": ["The final run, on a finer mesh than the relaxation's, leaves forces of up to 0.10 eV/Å, so the moves are rough.", "The remaining notes are on the crystal's structure and ground state.", "Spin–orbit coupling takes the ground state's density of states at the Fermi level from 0.13 to 0.16 per eV per atom."]}, "run_times": {"this_property": ["The learned potential PET-OMat, first guess at the structure, which DFT may not use (8 atoms): 12 s on 4 vCPUs (AMD EPYC).", "The learned potential PET-OMat, screening and relaxations of candidate slabs, 3 runs (at most 112 atoms): from 30 s (1 face) to 5.5 min (13 faces) on 16 vCPUs, summing to 7.2 min.", "r²SCAN relaxation in a fixed cell, 3 runs (cell with vacuum): from 24 s (16 atoms, 77 k-points, 6 steps) to 2.1 min (64 atoms, 18 k-points, 7 steps) on 16 vCPUs (AMD EPYC), summing to 3.0 min.", "r²SCAN relaxation in a fixed cell (8 atoms, 121 k-points, cell with vacuum, 4 steps): 17 s on 4 vCPUs (AMD EPYC).", "r²SCAN single point, 5 runs: from 21 s (16 atoms, 170 k-points, cell with vacuum) to 2.1 min (64 atoms, 36 k-points, cell with vacuum) on 16 vCPUs (AMD EPYC), summing to 4.1 min.", "r²SCAN single point, 3 runs (8 atoms): from 16 s (1,445 k-points) to 48 s (1,564 k-points) on 4 vCPUs (AMD EPYC), summing to 81 s.", "Together these used 3.9 vCPU-hours.", "These runs were for 4 cuts of its faces together."]}}